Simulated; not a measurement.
{"formula": "Mg2Ge", "space_group": "Fm-3m", "property": "an insulator's onset of absorption, refractive index and limiting solar efficiency", "method": {"name": "an absorption spectrum, starting from the crystal as relaxed in r²SCAN", "program": "dft", "settings": {"gap": "own", "wavelength": 589, "thickness": 500}, "run_in": "r²SCAN", "by_quantity": ["optical gap: r²SCAN with independent particles and r²SCAN's gap, where absorption reaches 1 per μm; by direct transitions alone, 1.33 eV above the indirect gap", "birefringence: r²SCAN with independent particles and r²SCAN's gap, at long wavelengths; in size", "electronic permittivity: r²SCAN with independent particles and r²SCAN's gap", "refractive index: r²SCAN with independent particles and r²SCAN's gap, at long wavelengths"], "in_general": "Direct transitions are summed as independent particles, usually on r²SCAN's bands, and all are moved by one shift, to the chosen method's least direct gap. Excitons, local fields, phonons and spin–orbit coupling are left out. Abbe numbers are typically a quarter too high, and absorption near the edge is often only half the measured. The DFT code gives the shifted dielectric function and the gap's transitions, from few k-points, since it interpolates by k·p theory. Our own scripts work out the absorption, indices, Kane energy and a film's limiting efficiency under NREL's ASTM G173 spectrum."}, "structure": {"cell": {"a": 6.367}, "sites": [["Mg", "8c", 0.25, 0.25, 0.25], ["Ge", "4a", 0, 0, 0]], "relaxed_in": "r²SCAN", "starting_structure": "a measured one from the Crystallography Open Database"}, "values": {"photon_energy_at_which_absorption_reaches_1_per_μm_in_eV": "1.77 (by direct transitions alone, 1.33 eV above the indirect gap)", "height_of_the_onset_of_absorption_above_the_band_gap_in_eV": 1.33, "Kane_energy_of_the_transition_across_the_least_direct_gap_in_eV": 14.91, "spread_of_the_onset_of_absorption_between_polarisations_in_eV": 0, "absorption_coefficient_at_589_nm_in_per_μm": 2.76, "limiting_solar_efficiency_of_a_film_500_nm_thick_in_%": 3.0, "refractive_index_at_589_nm": 4.93, "refractive_index_at_589_nm_if_that_lies_below_the_direct_gap": null, "long-wave_refractive_index_by_independent_particles": 3.66, "electronic_permittivity_by_independent_particles": 13.43, "birefringence_at_589_nm": 0, "birefringence_at_589_nm_if_that_lies_below_the_direct_gap": null, "long-wave_birefringence_by_independent_particles": 0, "Abbe_number": null}, "notes_on_the_results": {"notes": ["Optical spectrum by independent particles, in the DFT code with r²SCAN, without excitons, local fields, phonons or spin–orbit coupling. The least direct gap is the same as in r²SCAN, 1.67 eV. The band gap in r²SCAN is 0.44 eV, and without phonons nothing is absorbed between the two.", "The transition across r²SCAN's least direct gap, at Γ, is allowed: its Kane energy 2|p|²/m is 14.91 eV, as a mean over polarisations. That is summed over the 3 transitions within about 0.03 eV of the lowest.", "Averaged over polarisations, absorption reaches 1 per μm (10⁴ cm⁻¹) at 1.77 eV, which is 1.33 eV above the band gap of 0.44 eV, and 10 per μm at 2.32 eV. At 589 nm (2.10 eV) it is 2.8 per μm.", "Up to 9 eV, the mean ε₂ has a peak of 54 at 3.2 eV.", "With the ions held, the mean permittivity is 13.43 in the static limit, for a long-wave index of 3.66. At 589 nm the refractive index is 4.93. That photon's energy lies above the direct gap, so the index there is the real part of a complex one, and can change fast with the wavelength. The index rises by 1.0189 from 656 to 486 nm, for an Abbe number of 3.9, which doesn't count, since the crystal absorbs at or near those wavelengths.", "Sunlight (AM1.5G) offers 66.8 mA/cm² above the band gap of 0.44 eV, of which a film 500 nm thick on a mirror, with no reflection at its front, absorbs 20.4 by direct transitions. With only the radiative loss of a perfect absorber with that gap, the film's efficiency would be 3.0%."]}, "run_times": {"this_calculation": ["r²SCAN single point with independent-particle optics, 2 runs (3 atoms, 8×8×8 k-mesh): 3 s (1 k-point for the optics, 6 empty bands) and 8 s (14 empty bands) on 4 vCPUs (Intel Xeon)."]}}